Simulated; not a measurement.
{"material": "amorphous Sc₀.₈B₀.₂O₁.₅ on GaN", "family": "amorphous insulators on GaN and silicon carbide", "design": {"channel": "GaN", "host": "Sc", "guest": "B", "share": 0.2, "nitrogen": 0}, "what": "one cell of amorphous Sc₀.₈B₀.₂O₁.₅", "formula": "Sc35B9O66", "method": "Quenched from the melt with the learned potential PET-MAD, which also gave the vibrations, and relaxed with its cell in r²SCAN (our DFT code). The gap with vibrations is from one snapshot, so its difference from the gap at rest is noisy. A gap is at Γ. It passes over one filled level for every 20 anions, and up to as many empty ones that are spread over fewer than ten atoms. Our DFT code is version 0.2.0, and VASP is version 6.6.1, in our patched build r10. PET-MAD gives forces in two ways, as the gradient of its energy and by a quicker direct prediction, which needn't agree with it. This cell was quenched with the gradient, and the glasses in the method's own check against measurements with the direct forces. The optical permittivity is from r²SCAN in VASP.", "check_against_measurements": {"summary": "Barriers for holes were compared with 18 photoemission values from three groups, mostly of simple oxides on GaN. A change of insulator within one group's values was 0.63 eV off, against 1.03 eV for predicting no change, but among the metal oxides alone it was hardly better than predicting no change. Barriers for electrons failed the same check (1.6 eV off, no better than no change), and oxynitrides, the interface's own dipole and the other properties are unchecked.", "properties": {"barrier for holes": {"bar": "missed, with an error in a change of 0.63 eV, where 0.5 was allowed and predicting no change gives 1.03", "least_change_taken_as_resolved": "0.65 eV"}}, "failed": {"barrier for electrons": "an error in a change of 1.63 eV, against a bar of 0.50 and 1.60 for predicting no change"}}, "known_limit": "Against 12 measured cases on GaN and SiC, ten of this method's conduction edges were within about 0.8 eV, as often high as low. MgO's was about 3 eV too low, and that of an oxide of Al and Ti 1.5 eV too high. So a change in the barrier for electrons between insulators was no better than predicting none.", "caveats": ["By our own rule, a cell is partly crystallised if its cations' strongest Bragg peak is over half a perfect crystal's. Glassy ones have 0.15 to 0.4 of it, and some lie between.", "The hybrid's gaps of these glasses can miss those of real films by about 2 eV either way. Silica's is 9.9 eV against a measured 8.9 (Afanas'ev and Stesmans, 2000), and MgO's barriers on GaN are 2.3 eV for holes and 0.1 for electrons, against a measured 1.2 and 2.8 (Supardan and colleagues, 2019)."], "quench_ps": 14.1, "partly_crystallised": false, "density_g_cm3": 3.433, "optical_permittivity_zz": 3.844, "gap_ev": {"r2scan": 4.466, "hse06": 5.747, "dielectric_dependent_pbe0": 6.624, "dielectric_dependent_pbe0_with_vibrations": 6.257}, "cations": {"B": {"anions_around": 3.111, "median_bond_angstrom": 1.375}, "Sc": {"anions_around": 6.0, "median_bond_angstrom": 2.116}}, "largest_force_left_ev_angstrom": 0.037, "structure_from_learned_potential": {"lattice_angstrom": [[10.988, 0.0, 0.0], [0.0, 10.988, 0.0], [0.0, 0.0, 10.988]], "sites_fractional": [["Sc", 0.3763, 0.506, 0.6712], ["O", 0.8219, 0.0071, 0.0479], ["O", 0.7196, 0.683, 0.5159], ["Sc", 0.2424, 0.2742, 0.374], ["Sc", 0.5217, 0.9464, 0.8709], ["Sc", 0.1022, 0.4593, 0.719], ["O", 0.411, 0.1193, 0.9128], ["Sc", 0.9358, 0.9037, 0.9509], ["Sc", 0.7173, 0.0234, 0.1871], ["O", 0.6809, 0.1979, 0.1189], ["B", 0.5264, 0.3441, 0.381], ["O", 0.0797, 0.0213, 0.0114], ["Sc", 0.9828, 0.4088, 0.0351], ["Sc", 0.4422, 0.1231, 0.1253], ["Sc", 0.0067, 0.0748, 0.4067], ["Sc", 0.7452, 0.1404, 0.4474], ["O", 0.5287, 0.7839, 0.9861], ["Sc", 0.1427, 0.1301, 0.1557], ["Sc", 0.1513, 0.72, 0.5175], ["O", 0.63, 0.2942, 0.4246], ["O", 0.7872, 0.7857, 0.9046], ["O", 0.5292, 0.8796, 0.6993], ["O", 0.7038, 0.6477, 0.7586], ["Sc", 0.5341, 0.2306, 0.5897], ["O", 0.9381, 0.7501, 0.0883], ["O", 0.901, 0.2733, 0.9498], ["B", 0.821, 0.4998, 0.277], ["O", 0.3043, 0.7375, 0.3977], ["O", 0.3935, 0.5296, 0.1478], ["O", 0.3933, 0.1232, 0.6498], ["O", 0.832, 0.8045, 0.3397], ["O", 0.0564, 0.8576, 0.4429], ["O", 0.0673, 0.2258, 0.2939], ["Sc", 0.8906, 0.2851, 0.6461], ["Sc", 0.567, 0.7141, 0.6295], ["Sc", 0.4721, 0.2998, 0.8704], ["O", 0.3579, 0.4401, 0.9074], ["O", 0.3272, 0.9327, 0.8616], ["O", 0.1329, 0.277, 0.0284], ["O", 0.2984, 0.2318, 0.2076], ["Sc", 0.2842, 0.3851, 0.0743], ["O", 0.0783, 0.5076, 0.9007], ["O", 0.2058, 0.6092, 0.6753], ["O", 0.7903, 0.8351, 0.6959], ["Sc", 0.9824, 0.3715, 0.3848], ["Sc", 0.2179, 0.1977, 0.6561], ["O", 0.3763, 0.0033, 0.3936], ["O", 0.4356, 0.6511, 0.7741], ["Sc", 0.2522, 0.8934, 0.2931], ["O", 0.2597, 0.8465, 0.6214], ["B", 0.3142, 0.0589, 0.86], ["O", 0.7405, 0.5808, 0.2271], ["O", 0.4206, 0.3135, 0.4398], ["B", 0.7629, 0.7546, 0.7872], ["O", 0.6503, 0.8152, 0.1684], ["O", 0.09, 0.8049, 0.8891], ["Sc", 0.2151, 0.888, 0.0154], ["O", 0.511, 0.7944, 0.4587], ["O", 0.4589, 0.2983, 0.0614], ["O", 0.5647, 0.0534, 0.4877], ["O", 0.1635, 0.1536, 0.4931], ["O", 0.4353, 0.6079, 0.5313], ["O", 0.807, 0.432, 0.7039], ["Sc", 0.8799, 0.8232, 0.5187], ["O", 0.0501, 0.265, 0.7346], ["O", 0.9962, 0.4309, 0.5664], ["O", 0.896, 0.4232, 0.2112], ["O", 0.5284, 0.4217, 0.2784], ["O", 0.133, 0.5154, 0.1441], ["Sc", 0.7666, 0.6696, 0.0584], ["Sc", 0.2592, 0.7528, 0.7784], ["Sc", 0.4071, 0.9478, 0.5772], ["Sc", 0.6676, 0.7217, 0.3453], ["O", 0.651, 0.0625, 0.8385], ["O", 0.279, 0.703, 0.9626], ["B", 0.5728, 0.8532, 0.0786], ["Sc", 0.7718, 0.0197, 0.7059], ["O", 0.0916, 0.987, 0.2661], ["B", 0.4625, 0.5319, 0.2485], ["O", 0.9028, 0.2342, 0.4711], ["B", 0.1267, 0.536, 0.2705], ["O", 0.8478, 0.5282, 0.9806], ["O", 0.9742, 0.6813, 0.5885], ["O", 0.0699, 0.6319, 0.3245], ["B", 0.4247, 0.6952, 0.4292], ["Sc", 0.7603, 0.1575, 0.9544], ["O", 0.5452, 0.0785, 0.2768], ["Sc", 0.0429, 0.1677, 0.8928], ["O", 0.832, 0.488, 0.4002], ["O", 0.8631, 0.0076, 0.5409], ["Sc", 0.8472, 0.556, 0.5736], ["O", 0.2517, 0.3724, 0.6539], ["O", 0.3017, 0.0002, 0.138], ["O", 0.1668, 0.4419, 0.3467], ["O", 0.6117, 0.5434, 0.0023], ["Sc", 0.0005, 0.8009, 0.2592], ["O", 0.4884, 0.6327, 0.3166], ["O", 0.5541, 0.9766, 0.064], ["O", 0.5071, 0.3708, 0.7028], ["Sc", 0.7253, 0.4803, 0.8574], ["Sc", 0.1006, 0.6574, 0.0079], ["B", 0.4945, 0.044, 0.3833], ["O", 0.8344, 0.0679, 0.3106], ["O", 0.2122, 0.1136, 0.8219], ["O", 0.6497, 0.3206, 0.915], ["Sc", 0.4399, 0.6107, 0.9596], ["O", 0.1702, 0.7891, 0.1608], ["O", 0.9036, 0.0554, 0.8243], ["O", 0.72, 0.1876, 0.6329], ["Sc", 0.6203, 0.3684, 0.0981]]}, "structure_after_r2scan": {"lattice_angstrom": [[10.823, 0.043, -0.077], [0.043, 10.87, -0.026], [-0.077, -0.026, 11.213]], "sites_fractional": [["Sc", 0.3745, 0.5088, 0.6732], ["O", 0.8235, 0.0079, 0.0521], ["O", 0.7194, 0.6852, 0.5162], ["Sc", 0.2447, 0.2714, 0.3701], ["Sc", 0.5228, 0.9455, 0.8696], ["Sc", 0.0966, 0.4599, 0.7245], ["O", 0.4082, 0.1182, 0.91], ["Sc", 0.9339, 0.9034, 0.9517], ["Sc", 0.7181, 0.0229, 0.188], ["O", 0.6734, 0.1985, 0.1201], ["B", 0.5265, 0.3446, 0.3827], ["O", 0.0827, 0.0198, 0.0116], ["Sc", 0.985, 0.4067, 0.0405], ["Sc", 0.4481, 0.1259, 0.1257], ["Sc", 0.0101, 0.0711, 0.4064], ["Sc", 0.7444, 0.136, 0.4478], ["O", 0.5281, 0.7854, 0.9862], ["Sc", 0.1454, 0.1281, 0.1553], ["Sc", 0.1517, 0.7247, 0.5196], ["O", 0.6322, 0.2965, 0.4277], ["O", 0.7817, 0.7862, 0.9047], ["O", 0.5329, 0.8852, 0.6972], ["O", 0.7022, 0.6464, 0.758], ["Sc", 0.5346, 0.2356, 0.5893], ["O", 0.9356, 0.7531, 0.0894], ["O", 0.9012, 0.2722, 0.9556], ["B", 0.8184, 0.4986, 0.2749], ["O", 0.3013, 0.7375, 0.3991], ["O", 0.4021, 0.5318, 0.1438], ["O", 0.3941, 0.1265, 0.6498], ["O", 0.8293, 0.8009, 0.3399], ["O", 0.0508, 0.8623, 0.4438], ["O", 0.0683, 0.2232, 0.2914], ["Sc", 0.8924, 0.284, 0.6392], ["Sc", 0.5676, 0.7161, 0.6287], ["Sc", 0.472, 0.2977, 0.8666], ["O", 0.3613, 0.4426, 0.9056], ["O", 0.3269, 0.9285, 0.8621], ["O", 0.1373, 0.2739, 0.0282], ["O", 0.3028, 0.2309, 0.207], ["Sc", 0.2856, 0.3876, 0.0689], ["O", 0.0839, 0.5018, 0.9058], ["O", 0.2012, 0.6103, 0.6766], ["O", 0.7939, 0.8338, 0.6998], ["Sc", 0.9825, 0.3703, 0.3834], ["Sc", 0.2145, 0.1982, 0.6561], ["O", 0.3727, 0.0071, 0.3933], ["O", 0.4331, 0.6563, 0.7737], ["Sc", 0.259, 0.8892, 0.2869], ["O", 0.2588, 0.8484, 0.6232], ["B", 0.3116, 0.0558, 0.8581], ["O", 0.7342, 0.5777, 0.2233], ["O", 0.4199, 0.3169, 0.4422], ["B", 0.762, 0.754, 0.7882], ["O", 0.646, 0.8154, 0.1698], ["O", 0.0866, 0.8028, 0.8901], ["Sc", 0.2202, 0.8844, 0.0165], ["O", 0.5095, 0.7954, 0.4599], ["O", 0.4567, 0.2985, 0.0555], ["O", 0.563, 0.0556, 0.4875], ["O", 0.163, 0.1584, 0.4927], ["O", 0.4331, 0.6091, 0.5338], ["O", 0.8247, 0.4374, 0.7096], ["Sc", 0.8761, 0.8242, 0.5177], ["O", 0.0464, 0.2641, 0.7362], ["O", 0.9995, 0.4282, 0.561], ["O", 0.8936, 0.4201, 0.2114], ["O", 0.5247, 0.4161, 0.2784], ["O", 0.134, 0.5144, 0.1452], ["Sc", 0.7627, 0.6703, 0.0582], ["Sc", 0.2533, 0.7545, 0.7796], ["Sc", 0.4066, 0.9515, 0.5757], ["Sc", 0.6656, 0.7186, 0.3457], ["O", 0.6482, 0.0671, 0.8381], ["O", 0.2777, 0.7012, 0.9617], ["B", 0.5726, 0.8553, 0.0774], ["Sc", 0.7679, 0.0203, 0.7078], ["O", 0.0977, 0.9838, 0.2667], ["B", 0.4626, 0.5298, 0.2492], ["O", 0.9027, 0.2321, 0.4669], ["B", 0.1271, 0.536, 0.2691], ["O", 0.8542, 0.5315, 0.9822], ["O", 0.9752, 0.6819, 0.5849], ["O", 0.0671, 0.6327, 0.3199], ["B", 0.4228, 0.6944, 0.4321], ["Sc", 0.7587, 0.1568, 0.9576], ["O", 0.5465, 0.0734, 0.2791], ["Sc", 0.0436, 0.167, 0.8928], ["O", 0.8306, 0.4911, 0.3962], ["O", 0.8588, 0.0085, 0.5449], ["Sc", 0.8495, 0.5548, 0.5697], ["O", 0.2509, 0.3727, 0.6685], ["O", 0.3088, 0.9961, 0.1379], ["O", 0.1686, 0.4419, 0.3444], ["O", 0.6166, 0.5461, 0.9976], ["Sc", 0.999, 0.8012, 0.2586], ["O", 0.4855, 0.6287, 0.322], ["O", 0.5584, 0.9801, 0.06], ["O", 0.511, 0.3744, 0.7053], ["Sc", 0.7324, 0.4788, 0.8571], ["Sc", 0.0975, 0.6561, 0.009], ["B", 0.4931, 0.0444, 0.3836], ["O", 0.8355, 0.0617, 0.3139], ["O", 0.2082, 0.1076, 0.8151], ["O", 0.651, 0.3222, 0.9174], ["Sc", 0.4415, 0.612, 0.9542], ["O", 0.1719, 0.7858, 0.1576], ["O", 0.9, 0.0548, 0.8296], ["O", 0.7202, 0.1908, 0.6321], ["Sc", 0.6177, 0.374, 0.0954]]}, "run_times": ["r²SCAN and HSE06 on the channel's crystal in our DFT code (4 atoms): 11 s on 16 vCPUs (Intel Xeon).", "melt and quench of the insulator on the channel with PET-MAD, 10 runs (292 atoms): 1,120 to 2,130 s each on 16 vCPUs (AMD EPYC, Intel Xeon).", "r²SCAN relaxation of the stack in our DFT code, 10 runs (382 atoms): 392 to 1,082 s each on 16 vCPUs (AMD EPYC, Intel Xeon).", "melt, quench and vibrations of the glass with PET-MAD, on its energy's gradient, 6 runs (110 atoms): 3,380 to 3,686 s each on 4 vCPUs (AMD EPYC).", "r²SCAN relaxation of the glass in our DFT code, 6 runs (110 atoms): 105 to 406 s each on 16 vCPUs (AMD EPYC, Intel Xeon).", "levels of the glass in our DFT code, once with HSE06 and twice with dielectric-dependent PBE0, 6 runs (110 atoms): 232 to 527 s each on 16 vCPUs (AMD EPYC, Intel Xeon)."]}